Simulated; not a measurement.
{"formula": "BaBiO2(NO3)", "space_group": "Cm", "property": "band gap under pressure", "method": {"name": "r²SCAN, from cells of slightly less and more volume with the shape and atoms relaxed, at 0 K", "program": "dft", "known_error": "In our tests of r²SCAN on nine mostly stiff crystals without moments, the gap's dE/d ln V was on average 1.0 eV from the measured one and its dE/dP 7 meV per GPa, though a soft crystal's error per GPa can be many times that."}, "notes": ["The slopes leave out spin–orbit coupling, which can change them."], "caution": "Some of these results are doubtful; see the notes after them.", "structure": {"cell": {"a": 5.741, "b": 15.434, "c": 6.007, "beta": 90.62}, "sites": [["Ba", "4b", 0, 0.1521, 0], ["Bi", "4b", -0.0065, 0.3138, 0.4985], ["N", "2a", 0.4594, 0, 0.0297], ["N", "2a", 0.9763, 0, 0.5332], ["O", "2a", 0.0717, 0, 0.7238], ["O", "2a", 0.2788, 0, 0.1454], ["O", "4b", 0.0472, 0.4293, 0.972], ["O", "4b", 0.2421, 0.2496, 0.7216], ["O", "4b", 0.2443, 0.2515, 0.2758], ["O", "4b", 0.4291, 0.4295, 0.4418]], "relaxed_in": "r²SCAN", "starting_structure": "a calculated one from the Alexandria database"}, "values": {"gap_slope_with_pressure_meV_per_GPa": -94.1, "gap_slope_with_log_volume_eV": 3.52, "least_direct_gap_slope_with_log_volume_eV": 3.35, "hydrostatic_bulk_modulus_GPa": 37.4}, "ground_state": {"method": "r²SCAN", "program": "dft", "energy_above_hull_meV_per_atom": 0, "band_gap_eV": 2.46, "band_gap_with_spin_orbit_eV": 2.48, "magnetic_order": "none"}, "notes_on_the_results": {"notes": ["With 2% less and more volume (steps of 0.02 in ln V), and the shape and atoms relaxed, the pressure changes by +0.78 and −0.72 GPa, which is a bulk modulus of 37.4 GPa. Each 1% of volume changes a by 0.21%, b by 0.52% and c by 0.27%, and the angles too.", "The r²SCAN gap changes by −71 meV when squeezed and by +69 meV when stretched, so dE/d ln V is 3.52 eV and dE/dP is −94.1 meV per GPa.", "The least direct gap changes by −67 meV when squeezed and by +67 meV when stretched, so its dE/d ln V is 3.35 eV and its dE/dP is −89.5 meV per GPa.", "Its elastic constants didn't settle whether the structure is mechanically stable, and these results are for it with its symmetry kept.", "The remaining notes are on the crystal's structure and ground state.", "Without spin–orbit coupling, a wide gap in r²SCAN of an oxide of Bi is typically within about 10% of the measured edge of absorption."]}, "run_times": {"this_property": ["r²SCAN relaxation in a fixed cell, 9 runs (16 atoms, 160 k-points): from 20 s (1 step) to 45 s (6 steps) on 16 vCPUs (AMD EPYC), summing to 4.9 min.", "r²SCAN single point with band energies, 3 runs (16 atoms, 36 k-points, bands at 47 k-points): 13 to 14 s each on 16 vCPUs (AMD EPYC), summing to 40 s.", "Together these used 90 vCPU-minutes."]}}